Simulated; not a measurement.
{"formula": "Ti3RuO8", "space_group": "Immm", "property": "a calculation that gave no result", "of": {"calculation": "magnetocrystalline anisotropy", "settings": {"functional": "r2SCAN", "self-consistent": false}}, "method": {"name": "magnetocrystalline anisotropy, for the crystal as relaxed in r²SCAN", "program": "dft"}, "notes": ["The remaining notes are on the crystal's structure and ground state.", "Without a U, r²SCAN can turn an insulating oxide or halide with moments into a metal.", "r²SCAN can give a metal moments that are too large, or that the real one lacks, and can choose the wrong order."], "caution": "The crystal's structure or ground state is in some doubt; see the notes after the results.", "structure": {"cell": {"a": 5.95, "b": 6.478, "c": 6.536}, "sites": [["Ti", "2a", 0, 0, 0], ["Ti", "4f", 0.2461, 0.5, 0], ["Ru", "2b", 0, 0.5, 0.5], ["O", "4g", 0, 0.3064, 0], ["O", "4h", 0, 0.1983, 0.5], ["O", "8m", 0.2426, 0, 0.1994]], "relaxed_in": "r²SCAN", "starting_structure": "an ordered model of a disordered alloy, made by putting other elements into a structure from the Materials Project or the Crystallography Open Database and relaxing it with the learned potential PET-OMat"}, "ground_state": {"method": "r²SCAN", "program": "dft", "energy_above_hull_meV_per_atom": 46, "magnetic_order": "antiferromagnetic"}, "notes_on_the_results": {"notes": ["The anisotropy is not settled, since r²SCAN loses the gap that the crystal has in its ground state; and since the spins' response to spin–orbit coupling could not be solved in second variation. The finest k-mesh has 224 points, with a smearing of 0.1 eV.", "The remaining notes are on the crystal's structure and ground state.", "The ground state leaves out spin–orbit coupling, which is strong on Ru, and can change or remove the moments, and with them the order and any gap."]}, "run_times": {"this_calculation": ["r²SCAN single point with force-theorem magnetic anisotropy, stopped by an error (24 atoms, 224 k-points, spin-polarised): 74 s on 16 vCPUs (AMD EPYC).", "r²SCAN single point (24 atoms, 224 k-points, spin-polarised): 29 s on 16 vCPUs (AMD EPYC).", "pymatgen, Ewald sums of magnetic dipoles: 1 s on 4 vCPUs (AMD EPYC).", "Together these used 28 vCPU-minutes."]}}